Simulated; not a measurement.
{"formula": "GaGeSb", "space_group": "P-3m1", "property": "relaxed structure and formation energy", "method": {"name": "r²SCAN+rVV10", "program": "dft", "known_error": "On compounds with a large volume per atom in our tests, it missed measured formation enthalpies by 0.06 eV per atom and volumes by 1.7% on average. Its competing phases and elements may have used one too. Put on one zero, their energies agreed within 0.13 meV per atom in nine of ten, but about one magnetic run in fifty ended in another state."}, "notes": ["A learned potential took the relaxation's first steps, and DFT finished it. No distortion of lower symmetry was looked for, except any that an order of spins or orbitals brings, so the crystal may be unstable against one.", "The values with spin–orbit coupling rest on a further run, with no atom moved. All the others leave it out.", "The hull is built from a list of measured and predicted phases of these elements, in the same method. Most of those were relaxed by a learned potential and then loosely by DFT, which in a few left the potential's cell as it was.", "The states at the Fermi level are averaged over about 0.1 eV.", "Our list of phases has no other structure of this formula, so none was compared."], "structure": {"cell": {"a": 4.217, "c": 10.378}, "sites": [["Ga", "2c", 0, 0, 0.1177], ["Ge", "2d", "1/3", "2/3", 0.465], ["Sb", "2d", "1/3", "2/3", 0.2107]], "relaxed_in": "r²SCAN+rVV10", "before_relaxation": {"source": "a calculated one from the Alexandria database", "space_group": "P-3m1", "cell": {"a": 4.293, "c": 10.553}, "sites": [["Ga", "2c", 0, 0, 0.118], ["Ge", "2d", "1/3", "2/3", 0.4649], ["Sb", "2d", "1/3", "2/3", 0.2109]]}}, "values": {"formation_energy_eV_per_atom": -0.054, "energy_above_hull_meV_per_atom": 83, "cohesive_energy_eV_per_atom": 3.35, "band_gap_eV": 0.0, "states_at_fermi_level_per_eV_per_atom": 0.05, "unenhanced_sommerfeld_coefficient_mJ_per_K2_per_mol_of_atoms": 0.13, "density_g_per_cm3": 5.49, "volume_Å3_per_atom": 26.64, "magnetic_order": "none", "formation_energy_with_spin_orbit_eV_per_atom": -0.054, "band_gap_with_spin_orbit_eV": 0.0, "states_at_fermi_level_with_spin_orbit_per_eV_per_atom": 0.05, "dimensions_of_bonding": 3, "is_polar": false, "nearest_neighbours_Å": {"Ga–Ga": 2.44, "Ge–Ge": 2.54, "Ga–Sb": 2.62}, "neighbours": {"Ga": "1 Ga at 2.44 Å and 3 Sb at 2.62 Å", "Ge": "3 Ge at 2.54 Å and 1 Sb at 2.64 Å", "Sb": "3 Ga at 2.62 Å and 1 Ge at 2.64 Å"}, "lowest_mixture_of_other_formulas": [{"formula": "GaSb", "space_group": "F-43m", "share_of_atoms": 0.667, "formation_energy_eV_per_atom": -0.206, "structure_is_from": "the Materials Project"}, {"formula": "Ge", "share_of_atoms": 0.333}], "energy_above_that_mixture_meV_per_atom": 83}, "notes_on_the_results": {"notes": ["The formation energy is relative to α-Ga, diamond Ge and rhombohedral Sb.", "No moments survive from a start with parallel spins.", "It has no gap, as the valence and conduction bands overlap, by at least 0.36 eV.", "With spin–orbit coupling it has no gap, as the valence and conduction bands overlap by at least 0.31 eV. Without it there is none, as they overlap by at least 0.36 eV. The two overlaps come from different k-points, so a change in them needn't all be the coupling's."]}, "run_times": {"relaxation_and_ground_state": ["The learned potential PET-MAD, first guess at the structure, which DFT may not use (6 atoms): 15 s on 4 vCPUs (AMD EPYC).", "r²SCAN+rVV10 single point, 4 runs (6 atoms): from 5 s (243 k-points, light settings) to 14 s (243 k-points, spin-polarised, light settings) on 4 vCPUs, summing to 40 s.", "r²SCAN+rVV10 relaxation (6 atoms, 243 k-points, 6 steps): 12 s on 4 vCPUs (AMD EPYC 9R45).", "r²SCAN+rVV10 single point with band energies, 4 runs (6 atoms, 400 k-points): from 5 s (bands at 25 k-points) to 23 s (bands at 192 k-points) on 4 vCPUs, summing to 56 s.", "r²SCAN+rVV10 single point with density of states (6 atoms, 144 k-points, 1,152-point k-mesh for the density of states): 16 s on 4 vCPUs (Intel Xeon Platinum 8488C).", "r²SCAN+rVV10+SOC single point with density of states (6 atoms, 144 k-points, 1,152-point k-mesh for the density of states): 3.3 min on 4 vCPUs (Intel Xeon Platinum 8488C).", "r²SCAN+rVV10+SOC single point with band energies (6 atoms, 144 k-points, bands at 9 k-points): 15 s on 4 vCPUs (Intel Xeon 6975P-C).", "Together these used 24 vCPU-minutes."]}}